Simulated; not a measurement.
{"formula": "Ca2RhIr3Si4", "space_group": "P-4m2", "property": "electric field gradients and quadrupole couplings", "method": {"name": "r²SCAN", "program": "dft", "known_error": "These runs use's own PAW data, which differ from the ground state's."}, "notes": ["The gradients are for atoms at rest. Vzz is the tensor's principal value of largest size. A coupling is the size of eQVzz/h, for the isotope's tabulated quadrupole moment Q (Stone, IAEA, INDC(NDS)-0833, 2021). A site's number counts its element's sites in the structure's order.", "Spin–orbit coupling is left out, which can move the gradients at and beside Ir. In our tests it moved some heavy elements' by next to nothing, and Bi's in Bi₂Se₃ by over half."], "caution": "Some of these results are doubtful; see the notes after them.", "values": {"sites": {"Ca": {"Vzz_1e21_V_per_m2": 1.27, "asymmetry": 0.19, "isotope": "43Ca", "quadrupole_coupling_size_MHz": 1.25, "highest_NQR_line_MHz": 0.268}, "Rh": {"Vzz_1e21_V_per_m2": 5.41, "asymmetry": 0.0}, "Ir1": {"Vzz_1e21_V_per_m2": 19.7, "asymmetry": 0.0, "Vzz_axis": "along c", "isotope": "191Ir", "quadrupole_coupling_size_MHz": 389, "highest_NQR_line_MHz": 194}, "Ir2": {"Vzz_1e21_V_per_m2": -11.8, "asymmetry": 0.06, "Vzz_axis": "along c (towards a neighbouring Si)", "isotope": "191Ir", "quadrupole_coupling_size_MHz": 233, "highest_NQR_line_MHz": 116}, "Si1": {"Vzz_1e21_V_per_m2": -2.24, "asymmetry": 0.0}, "Si2": {"Vzz_1e21_V_per_m2": -2.08, "asymmetry": 0.0}, "Si3": {"Vzz_1e21_V_per_m2": -2.04, "asymmetry": 0.49}}}, "structure": {"cell": {"a": 4.113, "c": 9.871}, "sites": [["Ca", "2g", 0, 0.5, 0.2512], ["Rh", "1a", 0, 0, 0], ["Ir", "1b", 0.5, 0.5, 0], ["Ir", "2g", 0, 0.5, 0.6288], ["Si", "1c", 0.5, 0.5, 0.5], ["Si", "1d", 0, 0, 0.5], ["Si", "2g", 0, 0.5, 0.8745]], "relaxed_in": "r²SCAN", "starting_structure": "a calculated one from the Alexandria database"}, "ground_state": {"method": "r²SCAN", "program": "dft", "energy_above_hull_meV_per_atom": 51, "magnetic_order": "none"}, "notes_on_the_results": {"notes": ["By Löwdin's projections in the DFT code, Ir1's d orbitals hold 8.14 electrons, and dxy + dx²−y² − (dxz + dyz)/2 − dz² is −0.22, with z along the axis of Vzz; Ir2's d orbitals hold 8.19 electrons, and dxy + dx²−y² − (dxz + dyz)/2 − dz² is +0.03, with z along the axis of Vzz. These counts move charge from anions to cations, so they compare only between sites with like neighbours, and to about 0.03 electron. A positive imbalance makes Vzz more positive, but uneven p orbitals, which aren't counted, often outweigh it.", "The gradient at Ir1 and Ir2 is less sure than the known error says.", "At Ca, Rh, Si1, Si2 and Si3, a coarser mesh of k-points may change the gradient by up to a quarter, or by 0.04 × 10²¹ V/m² where it is small."]}, "run_times": {"this_property": ["r²SCAN single point with electric field gradients (10 atoms, 2,352 k-points): 2.8 min on 4 vCPUs (Intel Xeon).", "r²SCAN single point with electric field gradients on a coarser k-mesh as a check (10 atoms, 1,152 k-points): 88 s on 4 vCPUs (Intel Xeon).", "r²SCAN single point (10 atoms, 576 k-points): 33 s on 4 vCPUs (AMD EPYC).", "Together these used 19 vCPU-minutes."]}}